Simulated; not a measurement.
{"formula": "CaHPO4·2H2O", "space_group": "Cc", "property": "refractive index and optical absorption", "method": {"name": "r²SCAN+rVV10 by independent particles, moved to HSE06's gap, without excitons, local fields, phonons or spin–orbit coupling", "program": "dft", "known_error": "In our tests on 54 crystals with direct gaps over 1.2 eV, it missed the refractive index measured below the gap by 3% on average, while Abbe numbers were about a quarter too high, and absorption near the edge was often only half the measured."}, "notes": ["Local fields would lower the index and the absorption most for light polarised perpendicular to its layers. In our tests on four layered semiconductors, that index less the one within the layers was 0.2 to 0.6 too high, so a large birefringence may be half the real one, and a small one many times too small or of the wrong sign.", "The onsets share the error of HSE06's gap. In our tests on 19 crystals other than halides to which it gave over 6 eV, HSE06 missed the measured gap, mostly an edge of absorption, by 0.65 eV on average, and was usually too narrow.", "The remaining notes are on the crystal's structure and ground state.", "The gap in r²SCAN+rVV10 is typically 20 to 30% too narrow, by our tests."], "structure": {"cell": {"a": 6.279, "b": 15.057, "c": 5.773, "beta": 119.43}, "sites": [["Ca", "4a", 0, 0.171, 0], ["H", "4a", 0.0973, 0.4341, 0.0972], ["H", "4a", 0.2435, 0.0867, 0.5341], ["H", "4a", 0.2494, 0.0079, 0.3588], ["H", "4a", 0.2663, 0.4874, 0.753], ["H", "4a", 0.2919, 0.3296, 0.8895], ["P", "4a", 0.4823, 0.1771, 0.9857], ["O", "4a", 0.0731, 0.2822, 0.3099], ["O", "4a", 0.2199, 0.3683, 0.7276], ["O", "4a", 0.2475, 0.0732, 0.3688], ["O", "4a", 0.2622, 0.4482, 0.2377], ["O", "4a", 0.2879, 0.1059, 0.8517], ["O", "4a", 0.387, 0.2472, 0.1061]], "relaxed_in": "r²SCAN+rVV10", "starting_structure": "a measured one, of the deuterated compound, from the Crystallography Open Database"}, "values": {"refractive_index_at_long_wavelengths": 1.56, "electronic_permittivity": 2.45, "refractive_index_at_589_nm": 1.57, "refractive_index_at_589_nm_by_polarisation": {"nearly perpendicular to the bc plane": 1.57, "at 7° from c": 1.57, "along b": 1.58}, "birefringence_at_long_wavelengths": 0.016, "birefringence_at_589_nm": 0.016, "abbe_number": 84, "onset_of_direct_absorption_at_1_per_μm_eV": 7.98, "onset_above_band_gap_eV": 0.57, "onset_of_direct_absorption_at_10_per_μm_eV": 9.04, "direct_absorption_at_589_nm_per_μm": 0, "efficiency_of_an_ideal_solar_cell_0.5_μm_thick_by_direct_absorption_percent": 0.0}, "measured": ["Measured: refractive index 1.5 (brushite, at 589 nm).", "Measured: refractive index 1.546 (brushite, at 589 nm, single listed index).", "Measured: refractive index 1.557 (brushite, at 589 nm).", "Measured: size of the birefringence 0.012 (brushite)."], "ground_state": {"method": "r²SCAN+rVV10", "program": "dft", "energy_above_hull_meV_per_atom": 0, "magnetic_order": "none"}, "notes_on_the_results": {"notes": ["Every transition is moved up by 1.27 eV, which makes the least direct gap 7.44 eV, as in HSE06. The band gap in HSE06 is 7.41 eV, and without phonons nothing is absorbed between the two.", "The transition across r²SCAN+rVV10's least direct gap, at Γ, is forbidden or nearly so: its Kane energy 2|p|²/m is under 0.01 eV. The first transition at that point whose mean Kane energy is 1 eV or more lies 0.75 eV higher.", "Direct absorption that is under 1 per μm, but can still matter in a thick piece, begins at the least direct gap of 7.44 eV.", "Some polarisation reaches 1 per μm at 7.89 eV, and at 8.31 eV all of them do, a spread of 0.42 eV. The first polarisation lies at 19° from c and the last along b, 90° apart.", "Up to 14 eV, the mean ε₂, smoothed, has peaks of 3.0 at 10.8 eV and 2.4 at 13.4 eV."]}, "run_times": {"this_property": ["HSE06 single point with band energies (26 atoms, 24 k-points, bands at 3 k-points): 25 s on 16 vCPUs (AMD EPYC).", "r²SCAN+rVV10 single point with independent-particle optics, 2 runs (26 atoms, 72 k-points): 17 s (1 k-point for the optics, 55 empty bands) and 2.0 min (74 empty bands) on 16 vCPUs (AMD EPYC).", "Together these used 43 vCPU-minutes."]}}